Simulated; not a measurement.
{"material": "amorphous Si₈₄Al₁₀B₆ oxide", "nominal_atomic_percent": {"Al": 3.42, "B": 2.05, "O": 65.75, "Si": 28.77}, "how_its_cells_were_made": "The learned potential PET-MAD-S 1.6 cooled 6 melts of about 101 atoms (starting temperature 4300 to 4500 K) at 120 K/ps, with its pressure corrected to DFT's, to 45% of their starting temperature, and then to 300 K in a few ps. VASP, in r²SCAN+rVV10 without spin, then relaxed each glass's atoms and volume at 0 K. Springs kept the hot anions from pairing. So fast a quench leaves more disorder than a real glass has, and the composition may really crystallise or unmix.", "cell": "Number 4 of 6. One cell's values scatter about the glass's.", "atoms_in_the_cell": {"Al": 4, "B": 2, "O": 65, "Si": 28}, "structure": {"method": "A learned potential's quench, last relaxed in r²SCAN+rVV10 by our DFT code.", "cubic_cell_side_angstrom": 11.562, "positions_angstrom": {"Al": [[2.76, 8.74, 3.11], [5.59, 2.19, 2.96], [8.15, 9.61, 11.47], [8.16, 2.31, 10.7]], "B": [[0.88, 4.78, 3.59], [7.53, 3.08, 7.76]], "O": [[7.36, 2.01, 6.96], [8.01, 6.91, 7.52], [1.76, 8.21, 11.01], [3.76, 8.13, 4.33], [5.25, 9.44, 6.09], [10.92, 1.16, 6.35], [8.85, 6.37, 5.22], [6.16, 3.45, 2.0], [9.48, 10.48, 0.56], [0.93, 10.76, 10.47], [2.0, 7.7, 2.03], [7.83, 10.94, 3.15], [9.6, 9.42, 8.44], [6.85, 5.82, 1.05], [6.65, 1.9, 4.28], [6.56, 5.56, 9.28], [5.52, 0.44, 6.05], [0.2, 0.96, 8.68], [11.29, 8.61, 0.96], [5.51, 5.69, 6.89], [3.07, 4.67, 6.59], [1.67, 1.4, 2.82], [7.2, 2.98, 9.18], [11.4, 5.29, 2.89], [4.94, 11.03, 8.34], [8.31, 8.91, 4.82], [0.88, 1.93, 10.95], [0.51, 6.16, 0.5], [7.68, 10.26, 9.95], [0.6, 8.76, 8.72], [9.58, 11.13, 5.03], [5.66, 0.51, 1.94], [10.54, 7.75, 6.78], [3.97, 2.39, 3.4], [0.6, 11.26, 4.45], [7.0, 1.12, 11.22], [11.3, 4.08, 9.68], [9.16, 0.39, 8.37], [4.66, 11.33, 10.95], [0.72, 3.8, 7.26], [9.85, 2.04, 10.59], [2.76, 0.74, 9.45], [4.74, 3.81, 8.54], [2.5, 10.4, 2.92], [8.1, 7.24, 2.81], [11.46, 10.18, 6.67], [7.64, 4.33, 7.26], [5.56, 9.66, 3.39], [2.03, 2.66, 5.19], [8.01, 3.69, 0.11], [8.16, 7.96, 0.27], [9.53, 5.86, 1.14], [11.08, 3.74, 0.73], [10.05, 9.53, 2.98], [5.5, 3.99, 11.12], [7.3, 10.43, 7.36], [5.15, 3.13, 6.07], [9.89, 2.83, 7.94], [0.96, 5.04, 4.95], [6.63, 10.25, 0.87], [10.17, 5.36, 7.5], [6.29, 7.41, 4.7], [1.82, 3.99, 2.98], [0.19, 11.11, 1.81], [3.06, 9.71, 9.43]], "Si": [[4.59, 4.33, 6.98], [11.14, 2.95, 10.89], [8.18, 6.72, 1.27], [5.23, 8.63, 4.69], [1.54, 9.35, 9.9], [6.66, 4.24, 0.75], [1.02, 7.66, 0.76], [6.19, 1.89, 5.8], [8.96, 10.11, 3.98], [8.41, 10.52, 8.54], [10.64, 9.97, 1.52], [11.0, 5.24, 1.31], [9.43, 6.58, 6.74], [1.19, 0.72, 9.93], [5.96, 0.13, 0.25], [1.7, 4.03, 6.0], [6.92, 5.74, 7.71], [10.41, 1.29, 7.88], [6.42, 10.66, 2.51], [10.93, 4.08, 8.1], [7.9, 7.4, 4.38], [5.76, 10.71, 6.98], [1.26, 11.43, 2.98], [5.92, 4.1, 9.6], [3.86, 11.1, 9.52], [11.07, 11.32, 5.6], [10.95, 9.03, 7.67], [2.43, 2.6, 3.59]]}}, "density": {"method": "The volume that VASP's r²SCAN+rVV10 gave after the learned potential's quench.", "known_error": "It was 4% from the measured density (root mean square) in 45 oxide glasses and dense films.", "g_per_cm3": 2.1}, "thermal_conductivity": {"method": "Calculated by the harmonic theory of Allen and Feldman, in r²SCAN+rVV10 without spin, by our plane-wave PAW DFT code. That relaxed the cell's atoms again at its volume, to 0.003 eV/Å, and found its force constants by perturbation theory, at 500 eV and Γ. They were interpolated to 4×4×4 wavevectors, with the long-ranged forces of the Born charges. A mode's diffusivity sums its couplings to the others by the heat flux, and we gave that sum's delta function a Gaussian's standard deviation of 1.5 meV, which is four spacings of the lower half of the modes. The modes have Bose–Einstein statistics, and the structure is frozen at every temperature. Anharmonicity, the long free paths of sound waves, any electrons' heat and a film's interfaces are left out.", "known_error": "It usually reads low, and it failed its check on films. For about 55 bulk oxide glasses at room temperature, it gave a median 0.8 of the measured value, and 0.65 to 1.1 for eight in ten. About a quarter of those were measured as diffusivities, which we multiplied by our own heat capacities. For 19 oxide and nitride films the median was 0.8 too, but that range was 0.5 to 1.6, and it predicted the changes between one laboratory's films no better than assuming none. In–Zn and In–Ga–Zn oxides read 0.45 to 0.75, and no oxide of Hf or Zr could be checked. Other temperatures are nearly unchecked, and the cold values can be much lower still, as Si₃N₄'s was at 100 K.", "at_300_k_w_per_m_k": 0.849, "along_x_y_and_z_at_300_k_w_per_m_k": [0.918, 0.689, 0.942], "by_temperature_w_per_m_k": {"100 K": 0.422, "150 K": 0.586, "200 K": 0.701, "250 K": 0.785, "300 K": 0.849, "400 K": 0.939, "500 K": 0.997, "600 K": 1.04}}, "dielectric_response": {"method": "Perturbation theory in r²SCAN+rVV10 by our DFT code, on a shifted 2×2×2 mesh, with the ions' part from the harmonic modes at Γ. One soft mode can dominate that part in a cell.", "known_error": "These weren't themselves checked against measurements. In 356 oxide cells both constants were a median 2% above those of a method in VASP, whose static constant erred by about 25% against measured oxides. That one was 1.6 to 1.8 times too high for five of nine films with much La or Zr, and only 0.4 to 0.6 of the four highest measured constants, those of Nb₂O₅, SrTa₂O₆, LaLuO₃ and a bismuth borate.", "electronic_dielectric_constant": 2.09, "static_dielectric_constant": 3.76, "mean_born_charges_e": {"Al": 2.6, "B": 2.18, "O": -1.59, "Si": 3.15}}, "run_times": ["r²SCAN+rVV10 relaxation, perturbation theory with a field and Allen–Feldman sums in our DFT code (99 atoms): 407 s on 16 vCPUs (AMD EPYC)."]}